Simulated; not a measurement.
{"formula": "HfTe3", "space_group": "P2_1/m", "property": "surface energy and work function", "of": {"face": "(0 0 1)", "termination": "2 Te, with Hf at 1.67 Å beneath it as cut"}, "method": {"name": "r²SCAN+rVV10 on a slab", "program": "dft", "known_error": "In our r²SCAN tests, work functions were 0.2 eV too low on average and up to 0.7 (37 faces of 16 crystals), and five elements' mean surface energies within 21% of measurement; compounds' are untested."}, "notes": ["The surface stress is rough: in our test on one face of a metal, it went from 0.8 to 1.9 N/m with the mesh and the thickness.", "Layers, chains or molecules can stay where the learned potential left them, with forces under the limit, so the outer atoms' moves are unsure.", "The cut breaks no bond between nearest neighbours.", "The slab is bare and stoichiometric. A learned potential (PET-OMat) chose its cut and starting positions, from which r²SCAN+rVV10 relaxed it. A reconstruction may have been missed, and no other thickness was tried.", "The values leave out spin–orbit coupling."], "caution": "Some of these results are doubtful; see the notes after them.", "structure": {"cell": {"a": 5.891, "b": 3.918, "c": 10.19, "beta": 98.04}, "sites": [["Hf", "2e", 0.2102, 0.25, 0.3334], ["Te", "2e", 0.0718, 0.25, 0.8291], ["Te", "2e", 0.5926, 0.25, 0.8346], ["Te", "2e", 0.7367, 0.25, 0.4487]], "relaxed_in": "r²SCAN+rVV10", "starting_structure": "a calculated one from the Materials Project", "slab": {"atoms": 16, "thickness_A": 20.2, "surface_cell": {"a": 3.92, "b": 5.89, "gamma": 90.0}}}, "values": {"surface_energy_J_per_m2": 0.2, "cleavage_energy_meV_per_A2": 24.4, "work_function_eV": 5.04, "tensile_surface_stress_averaged_over_directions_N_per_m": -0.3, "outer_atoms_move_out_from_slab_middle_A": {"Te": 0.0}}, "ground_state": {"method": "r²SCAN+rVV10", "program": "dft", "energy_above_hull_meV_per_atom": 13, "magnetic_order": "none"}, "notes_on_the_results": {"notes": ["The final run, on a finer mesh than the relaxation's, leaves forces of up to 0.11 eV/Å, so the moves are rough."]}, "run_times": {"this_property": ["The learned potential PET-OMat, first guess at the structure, which DFT may not use (8 atoms): 9 s on 4 vCPUs (AMD EPYC).", "The learned potential PET-OMat, screening and relaxations of candidate slabs, 3 runs (at most 112 atoms): from 30 s (1 face) to 2.1 min (14 faces) on 16 vCPUs, summing to 3.1 min.", "r²SCAN+rVV10 relaxation in a fixed cell, 4 runs (cell with vacuum): from 67 s (16 atoms, 70 k-points, 4 steps) to 8.3 min (24 atoms, 40 k-points, 7 steps) on 16 vCPUs, summing to 22 min.", "r²SCAN+rVV10 single point, 7 runs: from 25 s (8 atoms, 1,008 k-points) to 80 s (24 atoms, 84 k-points, cell with vacuum) on 16 vCPUs (AMD EPYC), summing to 5.7 min.", "Together these used 8.3 vCPU-hours.", "These runs were for 4 cuts of its faces together."]}}